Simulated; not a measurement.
{"material": "amorphous SiO₂/largely crystalline HfO₂ with an oxide layer of 75% Y and 25% Ta", "family": "dipole layers between amorphous silica and largely crystalline hafnia", "design": {"dopant": "Y", "codopant": "Ta", "share": 25}, "added_cations_1e14_per_cm2": {"Ta": 1.81, "Y": 5.44}, "method": "Learned potentials made this structure. NEP89 quenched the two films, and PET-MAD relaxed them, and then, with every mass set to 25 u, melted the middle of the stack at 5000 K, held it at 3200 K for 4.5 ps, cooled it to 1400 K in 9 ps and then to 100 K, and relaxed it. r²SCAN at 500 eV (PAW, Γ point, dipole correction) then relaxed it for up to 12 steps, towards 0.12 eV/Å. Atoms tagged 0 stayed where the potentials put them, and those tagged 2 moved as one body. The undoped stacks' and crystalline oxides' values were calculated beforehand in the DFT code, with the same PAW files. A threshold shift is the vacuum step of a blank, which is the same stack with a layer of HfO₂, less this stack's.", "check_against_measurements": "This method missed its check: for six elements, differences between mean shifts were 0.32 V off, where 0.25 was allowed and predicting no change gives 0.44. That supports a large change's direction, and not its size. The other quantities are unchecked. Measured with Y alone, in other stacks: −0.14 V for 0.1 nm of its oxide, and −0.22 V for 0.7 nm (Zheng et al., IEEE Transactions on Electron Devices, 2022).", "limits": "There is no silicon channel, gate metal or fixed charge, and the layer was put at the interface by hand. The potentials have no explicit long-range electrostatics. PET-MAD's energies favour large dipoles more than r²SCAN's do, so it probably exaggerates differences between layers. The slab's free faces can set its gap. The melt's height is fixed by an assumed volume for each oxide, which the added thickness mostly repeats.", "note": "This is one small glass. Its step scatters from glass to glass by 0.6 to 1.2 V, depending on the layer, so only the mean of many is a prediction. A state's shares are as the DFT code divides it among the atoms, and another division would give other shares.", "zero_of_the_shifts": "The blank only adds HfO₂ to HfO₂, which should shift nothing, yet its vacuum step lies 0.26 ± 0.05 V from that of the stack with no layer, for an unknown cause. So the zero of these shifts is unsure by about that much, and those from the blank were mostly more negative than the measured ones. This layer's mean shift is negative from the blank and positive from the stack with no layer, so the calculation doesn't show which way it moves a threshold.", "threshold_shift_of_all_cells_V": {"mean": -0.205, "standard_error": 0.072, "cells": 128, "mean_from_the_stack_with_no_layer": 0.06}, "r2SCAN": {"vacuum_step_hafnia_less_silica_eV": -2.565, "slab_gap_eV": 3.563, "highest_filled_state_shares": {"Si": 0.03, "O": 0.96, "Hf": 0.0, "Ta": 0.0, "Y": 0.01}, "lowest_empty_state_shares": {"Si": 0.0, "O": 0.48, "Hf": 0.39, "Ta": 0.08, "Y": 0.04}, "threshold_shift_V": 0.648, "largest_force_left_eV_per_angstrom": 0.096, "dopants": {"Ta": {"effective_coordination_number": 4.37, "oxygen_bond_angstrom": 1.88, "share_of_its_oxygens_on_Si": 0.11, "share_of_its_oxygens_on_Hf": 0.44}, "Y": {"effective_coordination_number": 5.16, "oxygen_bond_angstrom": 2.254, "share_of_its_oxygens_on_Si": 0.36, "share_of_its_oxygens_on_Hf": 0.48}}, "Si_O_Si_bridges": 45, "oxygens_on_one_Si": 7, "O_O_bonds": 0}, "structure_from_the_learned_potentials": {"cell_angstrom": [10.5, 10.5, 29.0], "elements": "Si Si O O Si O Si O O O O O Si O O O Si O O O O Si O O Si O O O O O Si O O O O O O Si O O Si O O O Si O O O O O O Si O Si O O O Si O Si Si O Si Si Si Si Si O Si O Si O O O O Hf O Hf O O Hf O O Hf Hf Hf O Hf Hf O Hf O O O O O O O O Hf Hf O O O Hf Hf O Hf O O O O O Hf O O Hf Hf O O O Hf O O O O O Hf O O O Hf Hf O O O O Hf Hf Hf O O O O Ta O Y O O O O O O O Y Y O O Y Y Y O O Ta O O", "tags": "1110110010101001010011110011100110001110111001110010000001111010000001102221222211111211211112222121222122122211211222111121112111222122112121211111111111111111111111", "positions_angstrom": [[8.723, 6.122, 12.555], [0.919, 4.96, 11.36], [9.42, 7.711, 9.798], [8.092, 8.083, 7.57], [0.224, 2.888, 8.936], [8.572, 7.807, 12.298], [3.524, 4.917, 7.595], [3.116, 3.634, 6.651], [1.339, 10.057, 9.706], [4.098, 6.416, 5.104], [4.209, 3.274, 11.136], [0.769, 2.7, 5.674], [0.247, 0.329, 10.631], [2.774, 8.664, 6.074], [2.64, 6.227, 7.236], [7.57, 1.481, 9.606], [5.498, 5.743, 5.736], [0.456, 4.208, 9.911], [1.29, 6.825, 5.148], [4.812, 10.078, 5.668], [3.311, 8.398, 10.195], [4.497, 4.688, 10.361], [10.214, 5.679, 12.183], [3.467, 0.644, 10.526], [6.309, 0.128, 5.862], [5.06, 5.32, 7.242], [3.489, 7.908, 12.767], [4.373, 6.045, 11.212], [3.415, 4.631, 9.156], [6.863, 2.955, 7.305], [2.055, 2.389, 6.631], [5.127, 2.009, 9.01], [1.88, 6.274, 11.092], [10.346, 6.828, 7.489], [1.585, 2.335, 8.189], [8.13, 5.674, 8.583], [9.527, 9.781, 10.964], [7.211, 0.778, 11.031], [5.755, 1.273, 11.5], [6.619, 6.899, 5.68], [7.962, 1.841, 13.832], [10.239, 1.656, 9.855], [6.997, 7.379, 10.201], [3.594, 10.123, 8.103], [2.75, 7.057, 5.843], [7.854, 5.328, 11.424], [6.003, 4.751, 9.777], [7.156, 9.672, 10.953], [6.418, 1.572, 5.102], [9.166, 7.465, 5.248], [8.174, 1.268, 12.274], [3.431, 10.082, 6.496], [10.021, 4.987, 5.737], [7.791, 7.989, 5.962], [2.642, 0.963, 6.132], [6.151, 4.342, 5.128], [6.517, 0.387, 7.447], [3.213, 7.204, 11.346], [1.185, 3.742, 16.059], [2.953, 9.881, 9.611], [4.579, 1.808, 10.526], [9.66, 3.036, 7.658], [7.227, 5.782, 9.984], [9.029, 7.041, 8.409], [10.364, 6.546, 5.878], [6.956, 3.012, 5.672], [6.589, 1.735, 8.332], [8.534, 3.008, 5.275], [9.867, 3.431, 6.083], [6.588, 2.722, 13.92], [8.239, 8.42, 10.738], [7.341, 9.453, 5.409], [5.979, 7.387, 23.891], [8.372, 9.136, 21.884], [3.172, 0.386, 23.839], [5.552, 4.033, 18.516], [5.65, 2.136, 22.08], [9.788, 0.382, 22.369], [5.979, 0.387, 23.892], [3.122, 9.137, 21.882], [0.262, 7.585, 18.694], [9.657, 4.014, 20.216], [2.218, 1.05, 18.182], [3.258, 2.094, 19.663], [0.389, 3.832, 17.837], [7.123, 9.136, 23.469], [1.801, 7.182, 19.995], [8.52, 2.247, 19.784], [4.537, 7.386, 22.365], [8.311, 5.825, 14.07], [3.096, 8.961, 19.851], [4.639, 2.19, 18.18], [9.116, 9.661, 18.106], [5.65, 5.636, 22.079], [3.121, 2.137, 21.882], [0.73, 0.383, 23.895], [3.121, 5.639, 21.882], [0.909, 9.002, 17.303], [8.42, 3.887, 23.843], [8.414, 5.54, 19.447], [1.875, 5.633, 23.47], [5.979, 3.887, 23.893], [0.4, 9.135, 22.082], [3.986, 9.148, 18.08], [7.124, 5.635, 23.47], [1.875, 2.134, 23.47], [1.232, 5.821, 17.984], [7.124, 2.135, 23.47], [0.729, 3.884, 23.898], [3.17, 3.886, 23.838], [4.014, 7.16, 16.268], [4.346, 7.298, 20.061], [8.371, 2.137, 21.885], [5.26, 7.395, 17.857], [8.975, 4.421, 17.734], [3.171, 7.386, 23.841], [9.787, 7.384, 22.37], [4.538, 3.887, 22.365], [3.992, 0.317, 20.286], [7.126, 3.72, 19.685], [4.062, 1.964, 15.489], [2.812, 5.501, 19.698], [0.399, 5.634, 22.083], [9.13, 6.822, 17.808], [7.152, 0.805, 19.578], [9.384, 7.366, 20.209], [0.399, 2.134, 22.085], [3.99, 0.372, 16.877], [4.309, 3.899, 20.211], [1.871, 3.652, 19.342], [0.731, 7.384, 23.894], [1.876, 9.133, 23.469], [9.787, 3.884, 22.37], [6.674, 8.698, 18.573], [8.42, 7.386, 23.844], [8.42, 0.385, 23.842], [6.175, 4.014, 16.492], [7.949, 9.548, 19.771], [4.539, 0.388, 22.367], [0.331, 0.241, 18.495], [5.65, 9.137, 22.079], [9.65, 0.465, 20.265], [8.371, 5.638, 21.885], [4.034, 5.412, 18.083], [0.951, 9.001, 15.434], [9.57, 8.629, 15.162], [0.845, 2.364, 13.766], [2.84, 9.862, 15.568], [0.569, 0.156, 14.585], [1.472, 3.834, 12.373], [6.605, 7.454, 16.185], [1.164, 9.453, 19.688], [4.06, 4.671, 14.601], [7.927, 0.405, 14.629], [2.515, 5.634, 15.933], [9.436, 9.909, 13.2], [6.605, 5.882, 18.512], [0.617, 0.755, 12.156], [7.651, 9.358, 16.358], [4.271, 8.462, 14.658], [7.969, 5.754, 16.155], [5.516, 10.026, 15.983], [9.279, 2.664, 14.176], [5.189, 3.323, 15.04], [1.671, 7.378, 14.882], [9.933, 2.037, 18.241]]}, "structure_after_r2SCAN": {"cell_angstrom": [10.5, 10.5, 29.0], "elements": "Si Si O O Si O Si O O O O O Si O O O Si O O O O Si O O Si O O O O O Si O O O O O O Si O O Si O O O Si O O O O O O Si O Si O O O Si O Si Si O Si Si Si Si Si O Si O Si O O O O Hf O Hf O O Hf O O Hf Hf Hf O Hf Hf O Hf O O O O O O O O Hf Hf O O O Hf Hf O Hf O O O O O Hf O O Hf Hf O O O Hf O O O O O Hf O O O Hf Hf O O O O Hf Hf Hf O O O O Ta O Y O O O O O O O Y Y O O Y Y Y O O Ta O O", "tags": "1110110010101001010011110011100110001110111001110010000001111010000001102221222211111211211112222121222122122211211222111121112111222122112121211111111111111111111111", "positions_angstrom": [[8.756, 6.096, 12.453], [0.934, 4.936, 11.295], [9.404, 7.663, 9.816], [8.092, 8.083, 7.57], [0.22, 2.873, 8.914], [8.547, 7.777, 12.26], [3.524, 4.917, 7.595], [3.116, 3.634, 6.651], [1.333, 10.018, 9.63], [4.098, 6.416, 5.104], [4.219, 3.227, 11.144], [0.769, 2.7, 5.674], [0.226, 0.284, 10.535], [2.774, 8.664, 6.074], [2.64, 6.227, 7.236], [7.576, 1.456, 9.59], [5.498, 5.743, 5.736], [0.446, 4.187, 9.878], [1.29, 6.825, 5.148], [4.812, 10.078, 5.668], [3.313, 8.362, 10.135], [4.505, 4.63, 10.339], [10.255, 5.705, 12.1], [3.464, 0.595, 10.526], [6.309, 0.128, 5.862], [5.06, 5.32, 7.242], [3.458, 7.837, 12.693], [4.39, 6.003, 11.171], [3.413, 4.586, 9.15], [6.863, 2.955, 7.305], [2.055, 2.389, 6.631], [5.125, 1.991, 9.011], [1.899, 6.23, 10.988], [10.346, 6.828, 7.489], [1.585, 2.335, 8.189], [8.13, 5.674, 8.583], [9.483, 9.766, 10.856], [7.217, 0.733, 10.994], [5.758, 1.22, 11.483], [6.619, 6.899, 5.68], [8.047, 1.768, 13.741], [10.227, 1.632, 9.811], [6.957, 7.34, 10.19], [3.594, 10.123, 8.103], [2.75, 7.057, 5.843], [7.875, 5.282, 11.359], [6.009, 4.684, 9.757], [7.112, 9.625, 10.95], [6.418, 1.572, 5.102], [9.166, 7.465, 5.248], [8.229, 1.209, 12.19], [3.431, 10.082, 6.496], [10.021, 4.987, 5.737], [7.791, 7.989, 5.962], [2.642, 0.963, 6.132], [6.151, 4.342, 5.128], [6.517, 0.387, 7.447], [3.216, 7.153, 11.258], [1.246, 3.487, 15.756], [2.946, 9.851, 9.58], [4.576, 1.76, 10.515], [9.66, 3.036, 7.658], [7.209, 5.746, 9.947], [9.029, 7.041, 8.409], [10.364, 6.546, 5.878], [6.956, 3.012, 5.672], [6.589, 1.735, 8.332], [8.534, 3.008, 5.275], [9.867, 3.431, 6.083], [6.676, 2.647, 13.741], [8.2, 8.386, 10.707], [7.341, 9.453, 5.409], [5.939, 7.13, 23.527], [8.331, 8.879, 21.52], [3.131, 0.129, 23.474], [5.508, 3.797, 18.203], [5.61, 1.88, 21.716], [9.748, 0.126, 22.005], [5.938, 0.13, 23.527], [3.081, 8.881, 21.518], [0.195, 7.356, 18.306], [9.642, 3.755, 19.864], [2.242, 0.791, 17.837], [3.246, 1.839, 19.304], [0.377, 3.591, 17.496], [7.082, 8.879, 23.104], [1.774, 6.973, 19.587], [8.513, 1.991, 19.385], [4.497, 7.13, 22.0], [8.334, 5.732, 13.941], [3.072, 8.733, 19.485], [4.637, 1.946, 17.852], [9.247, 9.22, 17.838], [5.61, 5.379, 21.715], [3.081, 1.881, 21.518], [0.689, 0.126, 23.53], [3.081, 5.383, 21.518], [1.067, 8.74, 17.008], [8.379, 3.631, 23.479], [8.383, 5.276, 19.115], [1.834, 5.377, 23.105], [5.938, 3.631, 23.529], [0.359, 8.878, 21.717], [4.049, 8.929, 17.758], [7.084, 5.379, 23.106], [1.834, 1.877, 23.105], [1.173, 5.56, 17.643], [7.083, 1.879, 23.106], [0.689, 3.628, 23.533], [3.129, 3.63, 23.473], [3.963, 6.954, 15.946], [4.311, 7.055, 19.722], [8.33, 1.881, 21.521], [5.208, 7.155, 17.543], [8.932, 4.117, 17.421], [3.13, 7.13, 23.476], [9.746, 7.127, 22.006], [4.498, 3.631, 22.001], [3.996, 0.072, 19.942], [7.098, 3.456, 19.345], [3.991, 1.747, 15.147], [2.75, 5.261, 19.332], [0.358, 5.378, 21.718], [9.082, 6.522, 17.478], [7.213, 0.522, 19.025], [9.36, 7.108, 19.867], [0.358, 1.878, 21.72], [4.045, 0.149, 16.524], [4.264, 3.653, 19.87], [1.846, 3.391, 18.988], [0.69, 7.127, 23.53], [1.835, 8.876, 23.104], [9.746, 3.627, 22.006], [6.72, 8.376, 18.266], [8.38, 7.13, 23.48], [8.38, 0.128, 23.478], [6.052, 3.782, 16.193], [7.974, 9.267, 19.425], [4.498, 0.131, 22.002], [0.368, -0.017, 18.138], [5.609, 8.88, 21.714], [9.632, 0.233, 19.909], [8.33, 5.382, 21.52], [4.004, 5.194, 17.767], [1.102, 8.793, 15.141], [9.656, 8.562, 14.957], [0.937, 2.263, 13.668], [3.002, 9.527, 15.231], [0.695, 0.05, 14.485], [1.488, 3.828, 12.332], [6.523, 7.28, 15.824], [1.163, 9.274, 19.405], [4.055, 4.498, 14.245], [8.011, 0.335, 14.538], [2.465, 5.442, 15.516], [9.518, 9.87, 13.095], [6.584, 5.624, 18.152], [0.642, 0.666, 12.057], [7.74, 9.111, 16.091], [4.637, 8.223, 14.396], [7.844, 5.461, 15.92], [5.64, 9.889, 15.714], [9.359, 2.58, 14.11], [5.123, 3.115, 14.694], [1.458, 7.071, 14.573], [9.96, 1.766, 17.884]]}, "run_times": ["melt and quench of 2 cells with the learned potential PET-MAD, 64 runs (166 atoms): 3,038 to 5,411 s each on 4 vCPUs (AMD EPYC).", "r²SCAN relaxation, 128 runs (166 atoms): 117 to 782 s each on 16 vCPUs (AMD EPYC, Intel Xeon).", "HSE06 single point, 4 runs (166 atoms): 373 to 841 s each on 16 vCPUs (AMD EPYC, Intel Xeon)."]}